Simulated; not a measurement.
{"formula": "Np2MnIr3", "space_group": "R-3m", "property": "orbital make-up of the electronic states", "method": {"name": "r²SCAN, with Löwdin's projections of the states", "program": "our DFT code", "known_error": "In our tests on 61 crystals, our DFT code and VASP agreed within 0.05 eV on a centre and 1 point on a share nine times in ten, but another choice of orbitals often changes a share by 10 to 60% of itself, and typically moves a centre by 0.1 eV, or by 0.3 for an early metal's d and 0.7 for a metal's p."}, "notes": ["Our DFT code projects the states on free atoms' orbitals, made orthogonal by Löwdin's method, and our own script averages over energy, so counts and shares are approximate.", "A shell's centre is the mean energy of the middle 80% of its filled states, over all its element's atoms, and its marks are the means around their 10% and 90% points. Its count includes its share of the bonds, so a formally empty shell has one too.", "Energies are from the Fermi level, and states are counted down to −12 eV, or −17 for Np 6d. A shell may have gaps between its marks, so its centre is a mean and needn't be a level. Weight in a distant band can pull a mark far out, and the centre too.", "In reality the 5f states of Np are much changed by spin–orbit coupling and by correlation, which are left out, so their figures are only a rough guide.", "Densities of states are of both spins, and are converged to about 5%, except beside narrow peaks and in dips. Those at the Fermi level are averaged over about 0.1 eV, so beside a steep edge they take in its tail.", "The rest of the states lies in shells that aren't named, such as most elements' outer s, or in no orbital, as between the atoms. Most metals' empty p shells aren't projected on, so their neighbours' counts and shares take in part of that weight.", "The d shell of Np is wide enough to take in part of the neighbours' states, so its weight in the filled states and at the Fermi level can be too high.", "These states are calculated without spin–orbit coupling, which would split Ir 5d.", "The remaining notes are on the crystal's structure and ground state.", "A partly filled 5f shell has several states in r²SCAN, and a calculation can end in one that is up to 0.1 eV per atom above the lowest, with another gap and another ranking of the magnetic orders. In our tests, r²SCAN's volumes for metals with moments on uranium, plutonium or americium ran from 6% too small to 15% too large.", "The ground state's moments on neptunium are the spins alone, without the orbital moments that spin–orbit coupling brings. The real moments on neptunium, and their order, may be quite different, and in many such metals they vanish.", "DFT can miss strong correlation in the 5f bands of neptunium, so the real states at the Fermi level may be quite different.", "r²SCAN can give a metal moments that are too large, or that the real one lacks, and can choose the wrong order."], "caution": "The crystal's structure or ground state is in some doubt; see the notes after the results.", "values": {"filled_shells": {"Np 6d": {"electrons_per_atom": 2.6, "centre_eV": -3.09, "lower_mark_eV": -5.5, "upper_mark_eV": -0.7}, "Np 5f": {"electrons_per_atom": 4.1, "centre_eV": -1.05, "lower_mark_eV": -2.5, "upper_mark_eV": -0.3}, "Mn 3d": {"electrons_per_atom": 5.5, "centre_eV": -2.94, "lower_mark_eV": -4.8, "upper_mark_eV": -1.1}, "Ir 5d": {"electrons_per_atom": 7.9, "centre_eV": -3.09, "lower_mark_eV": -5.1, "upper_mark_eV": -1.1}}, "states_at_the_fermi_level_per_eV_per_atom": 0.95, "mean_states_per_eV_per_atom_in_ranges_from_the_fermi_level": {"−1.5 to 0 eV": 1.43, "−0.3 to 0 eV": 1.1, "0 to 0.3 eV": 0.91, "0 to 1.5 eV": 1.19}, "shares_at_the_fermi_level_percent": {"Np 5f": 32, "Ir 5d": 30, "Np 6d": 16, "Mn 3d": 8, "the rest": 13}, "states_at_the_fermi_level_per_eV_per_atom_of_its_element": {"Np 6d": 0.47, "Np 5f": 0.92, "Mn 3d": 0.46, "Ir 5d": 0.58}}, "structure": {"cell": {"a": 5.5, "c": 12.344}, "sites": [["Np", "6c", 0, 0, 0.3746], ["Mn", "3a", 0, 0, 0], ["Ir", "9d", 0.5, 0, 0.5]], "relaxed_in": "r²SCAN", "starting_structure": "a guess, made by putting other elements into another crystal's structure, and relaxing or resizing it with learned potentials"}, "ground_state": {"method": "r²SCAN", "program": "our DFT code", "energy_above_hull_meV_per_atom": 0, "magnetic_order": "ferrimagnetic"}, "notes_on_the_results": {"notes": ["Within 1.5 eV of the Fermi level the density of states, per eV and atom and averaged over about 0.1 eV, is highest (1.94) at −1.40 eV. Within 1.5 eV of the Fermi level it is lowest (0.42) at +0.45 eV.", "The remaining notes are on the crystal's structure and ground state.", "Spin–orbit coupling takes the ground state's density of states at the Fermi level from 0.95 to 1.15 per eV per atom. So large a change may come from a sharp peak, and is then unreliable."]}, "run_times": {"this_property": ["Our DFT code, r²SCAN single point with density of states (6 atoms, 8×8×8 k-mesh, 15×15×15 k-mesh for the density of states, spin-polarised): 37 s on 16 vCPUs (AMD EPYC)."]}}